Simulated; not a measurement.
{"series": "Core levels of the products of the adsorption of HfCp2Cl2 on the close-packed faces of bare metals", "what_changes": "the metal", "about": "These values are gathered from the members' own records, and the series may have further members that aren't given here. A pair of members is compared in the methods that have both. The methods disagree on it if two put it in opposite orders, each by more than any stated margin, and it's otherwise too close to tell if one is within that margin. Signs are counted likewise. A percentage is null where the mean size is within the margin. Agreement between methods doesn't show that they're right.", "quantities": [{"quantity": "Hf 4f7/2 binding energy from the Fermi level, in eV", "methods_and_checks": ["Plane-wave PAW DFT in VASP 6.6.1, as the difference of total energies with and without a core hole, corrected on a surface for the hole's periodic images. Each functional takes the same structure, which r²SCAN+rVV10 in our DFT code relaxed, mostly from a learned potential's proposal. Each element's binding energies are tied to one measured line, so the functionals' agreement on their size shows little, and it's their changes between members that test them. The runs have a frozen core, and on our test molecules r²SCAN's 2p shifts of Al, Si, P and S were on average 6 to 7% larger than all-electron PySCF's, by up to 0.6 eV, and some metals' were off by as large a share or more. A small shift whose initial- and final-state parts nearly cancel can be off by a larger one. A member with unlike atoms of an element gives the sort that its note names. Unless the quantity names an element, that atom can be of another element from one member to the next, as the one that binds comes first. Outside metals each face has its own zero, its vacuum level, so a change of binding energy between faces includes that of their potentials, and spectra wouldn't show it as it stands. Members can differ in their site and coverage, and their own records have the known errors."], "members": [{"member": "bare Mo(110)", "note": "4f7/2 of Hf in C10H9ClHf, bonded to 10 C and Cl, and to 3 Mo of the surface; its sort is unchecked against measurements", "r²SCAN": 15.49, "RPBE": 15.41, "PBEsol": 15.35}, {"member": "bare Ru(0001)", "note": "4f7/2 of Hf in C10H10ClHf, bonded to 10 C and Cl, and to 3 Ru of the surface; its own record has a doubt; its sort is unchecked against measurements", "r²SCAN": 15.67, "RPBE": 15.55, "PBEsol": 15.48}, {"member": "bare W(110)", "note": "4f7/2 of Hf in C10H9ClHf, bonded to 10 C and Cl, and to 3 W of the surface; its sort is unchecked against measurements", "r²SCAN": 15.46, "RPBE": 15.36, "PBEsol": 15.31}], "agreement": {"margin": 0.1, "all methods": {"on_each_member's_sign": {"agree": 3, "disagree": 0}, "on_each_pair's_order": {"agree": 2, "disagree": 0, "too_close_to_tell": 1}}, "RPBE against r²SCAN": {"on_each_member's_sign": {"agree": 3, "disagree": 0}, "on_each_pair's_order": {"agree": 2, "disagree": 0, "too_close_to_tell": 1}, "mean_difference": -0.1, "mean_absolute_difference_as_percent_of_the_mean_size": 0.6, "mean_absolute_difference_in_changes_between_members_as_percent_of_their_mean_size": 19.0}, "PBEsol against r²SCAN": {"on_each_member's_sign": {"agree": 3, "disagree": 0}, "on_each_pair's_order": {"agree": 2, "disagree": 0, "too_close_to_tell": 1}, "mean_difference": -0.16, "mean_absolute_difference_as_percent_of_the_mean_size": 1.0, "mean_absolute_difference_in_changes_between_members_as_percent_of_their_mean_size": 23.8}}}, {"quantity": "shift from free HfCp2Cl2's Hf bonded to 2 Cl and 10 C, in eV", "methods_and_checks": ["Plane-wave PAW DFT in VASP 6.6.1, as the difference of total energies with and without a core hole, corrected on a surface for the hole's periodic images. Each functional takes the same structure, which r²SCAN+rVV10 in our DFT code relaxed, mostly from a learned potential's proposal. Each element's binding energies are tied to one measured line, so the functionals' agreement on their size shows little, and it's their changes between members that test them. The runs have a frozen core, and on our test molecules r²SCAN's 2p shifts of Al, Si, P and S were on average 6 to 7% larger than all-electron PySCF's, by up to 0.6 eV, and some metals' were off by as large a share or more. A small shift whose initial- and final-state parts nearly cancel can be off by a larger one. A member with unlike atoms of an element gives the sort that its note names. Unless the quantity names an element, that atom can be of another element from one member to the next, as the one that binds comes first. Outside metals each face has its own zero, its vacuum level, so a change of binding energy between faces includes that of their potentials, and spectra wouldn't show it as it stands. Members can differ in their site and coverage, and their own records have the known errors."], "members": [{"member": "bare Mo(110)", "note": "4f7/2 of Hf in C10H9ClHf, bonded to 10 C and Cl, and to 3 Mo of the surface; counted from free HfCp2Cl2's Hf bonded to 2 Cl and 10 C; its sort is unchecked against measurements", "r²SCAN": -2.08, "RPBE": -2.09, "PBEsol": -1.86}, {"member": "bare Ru(0001)", "note": "4f7/2 of Hf in C10H10ClHf, bonded to 10 C and Cl, and to 3 Ru of the surface; counted from free HfCp2Cl2's Hf bonded to 2 Cl and 10 C; its own record has a doubt; its sort is unchecked against measurements", "r²SCAN": -1.5, "RPBE": -1.52, "PBEsol": -1.29}, {"member": "bare W(110)", "note": "4f7/2 of Hf in C10H9ClHf, bonded to 10 C and Cl, and to 3 W of the surface; counted from free HfCp2Cl2's Hf bonded to 2 Cl and 10 C; its sort is unchecked against measurements", "r²SCAN": -1.83, "RPBE": -1.89, "PBEsol": -1.72}], "agreement": {"margin": 0.1, "all methods": {"on_each_member's_sign": {"agree": 3, "disagree": 0}, "on_each_pair's_order": {"agree": 3, "disagree": 0}}, "RPBE against r²SCAN": {"on_each_member's_sign": {"agree": 3, "disagree": 0}, "on_each_pair's_order": {"agree": 3, "disagree": 0}, "mean_difference": -0.03, "mean_absolute_difference_as_percent_of_the_mean_size": 1.7, "mean_absolute_difference_in_changes_between_members_as_percent_of_their_mean_size": 8.6}, "PBEsol against r²SCAN": {"on_each_member's_sign": {"agree": 3, "disagree": 0}, "on_each_pair's_order": {"agree": 3, "disagree": 0}, "mean_difference": 0.18, "mean_absolute_difference_as_percent_of_the_mean_size": 10.0, "mean_absolute_difference_in_changes_between_members_as_percent_of_their_mean_size": 19.0}}}, {"quantity": "Cl 2p3/2 binding energy from the Fermi level, in eV", "methods_and_checks": ["Plane-wave PAW DFT in VASP 6.6.1, as the difference of total energies with and without a core hole, corrected on a surface for the hole's periodic images. Each functional takes the same structure, which r²SCAN+rVV10 in our DFT code relaxed, mostly from a learned potential's proposal. Each element's binding energies are tied to one measured line, so the functionals' agreement on their size shows little, and it's their changes between members that test them. The runs have a frozen core, and on our test molecules r²SCAN's 2p shifts of Al, Si, P and S were on average 6 to 7% larger than all-electron PySCF's, by up to 0.6 eV, and some metals' were off by as large a share or more. A small shift whose initial- and final-state parts nearly cancel can be off by a larger one. A member with unlike atoms of an element gives the sort that its note names. Unless the quantity names an element, that atom can be of another element from one member to the next, as the one that binds comes first. Outside metals each face has its own zero, its vacuum level, so a change of binding energy between faces includes that of their potentials, and spectra wouldn't show it as it stands. Members can differ in their site and coverage, and their own records have the known errors."], "members": [{"member": "bare Mo(110)", "note": "2p3/2 of Cl, bonded to 3 Mo of the surface; its sort is unchecked against measurements", "r²SCAN": 199.36, "RPBE": 199.39, "PBEsol": 199.42}, {"member": "bare Ru(0001)", "note": "2p3/2 of Cl, bonded to 3 Ru of the surface; its own record has a doubt; its sort is unchecked against measurements", "r²SCAN": 198.98, "RPBE": 199.02, "PBEsol": 199.08}, {"member": "bare W(110)", "note": "2p3/2 of Cl, bonded to 3 W of the surface; its sort is unchecked against measurements", "r²SCAN": 199.72, "RPBE": 199.74, "PBEsol": 199.77}], "agreement": {"margin": 0.1, "all methods": {"on_each_member's_sign": {"agree": 3, "disagree": 0}, "on_each_pair's_order": {"agree": 3, "disagree": 0}}, "RPBE against r²SCAN": {"on_each_member's_sign": {"agree": 3, "disagree": 0}, "on_each_pair's_order": {"agree": 3, "disagree": 0}, "mean_difference": 0.03, "mean_absolute_difference_as_percent_of_the_mean_size": 0.0, "mean_absolute_difference_in_changes_between_members_as_percent_of_their_mean_size": 2.7}, "PBEsol against r²SCAN": {"on_each_member's_sign": {"agree": 3, "disagree": 0}, "on_each_pair's_order": {"agree": 3, "disagree": 0}, "mean_difference": 0.07, "mean_absolute_difference_as_percent_of_the_mean_size": 0.0, "mean_absolute_difference_in_changes_between_members_as_percent_of_their_mean_size": 6.8}}}, {"quantity": "shift from free HfCp2Cl2's Cl bonded to Hf, in eV", "methods_and_checks": ["Plane-wave PAW DFT in VASP 6.6.1, as the difference of total energies with and without a core hole, corrected on a surface for the hole's periodic images. Each functional takes the same structure, which r²SCAN+rVV10 in our DFT code relaxed, mostly from a learned potential's proposal. Each element's binding energies are tied to one measured line, so the functionals' agreement on their size shows little, and it's their changes between members that test them. The runs have a frozen core, and on our test molecules r²SCAN's 2p shifts of Al, Si, P and S were on average 6 to 7% larger than all-electron PySCF's, by up to 0.6 eV, and some metals' were off by as large a share or more. A small shift whose initial- and final-state parts nearly cancel can be off by a larger one. A member with unlike atoms of an element gives the sort that its note names. Unless the quantity names an element, that atom can be of another element from one member to the next, as the one that binds comes first. Outside metals each face has its own zero, its vacuum level, so a change of binding energy between faces includes that of their potentials, and spectra wouldn't show it as it stands. Members can differ in their site and coverage, and their own records have the known errors."], "members": [{"member": "bare Mo(110)", "note": "2p3/2 of Cl, bonded to 3 Mo of the surface; counted from free HfCp2Cl2's Cl bonded to Hf; its sort is unchecked against measurements", "r²SCAN": -0.2, "RPBE": -0.31, "PBEsol": -0.12}, {"member": "bare Ru(0001)", "note": "2p3/2 of Cl, bonded to 3 Ru of the surface; counted from free HfCp2Cl2's Cl bonded to Hf; its own record has a doubt; its sort is unchecked against measurements", "r²SCAN": -0.17, "RPBE": -0.25, "PBEsol": -0.02}, {"member": "bare W(110)", "note": "2p3/2 of Cl, bonded to 3 W of the surface; counted from free HfCp2Cl2's Cl bonded to Hf; its sort is unchecked against measurements", "r²SCAN": 0.45, "RPBE": 0.28, "PBEsol": 0.41}], "agreement": {"margin": 0.1, "all methods": {"on_each_member's_sign": {"agree": 2, "disagree": 0, "too_close_to_tell": 1}, "on_each_pair's_order": {"agree": 2, "disagree": 0, "too_close_to_tell": 1}}, "RPBE against r²SCAN": {"on_each_member's_sign": {"agree": 3, "disagree": 0}, "on_each_pair's_order": {"agree": 2, "disagree": 0, "too_close_to_tell": 1}, "mean_difference": -0.12, "mean_absolute_difference_as_percent_of_the_mean_size": 43.9, "mean_absolute_difference_in_changes_between_members_as_percent_of_their_mean_size": 13.8}, "PBEsol against r²SCAN": {"on_each_member's_sign": {"agree": 2, "disagree": 0, "too_close_to_tell": 1}, "on_each_pair's_order": {"agree": 2, "disagree": 0, "too_close_to_tell": 1}, "mean_difference": 0.0633, "mean_absolute_difference_as_percent_of_the_mean_size": 32.9, "mean_absolute_difference_in_changes_between_members_as_percent_of_their_mean_size": 29.2}}}, {"quantity": "C 1s binding energy from the Fermi level, in eV", "methods_and_checks": ["Plane-wave PAW DFT in VASP 6.6.1, as the difference of total energies with and without a core hole, corrected on a surface for the hole's periodic images. Each functional takes the same structure, which r²SCAN+rVV10 in our DFT code relaxed, mostly from a learned potential's proposal. Each element's binding energies are tied to one measured line, so the functionals' agreement on their size shows little, and it's their changes between members that test them. The runs have a frozen core, and on our test molecules r²SCAN's 2p shifts of Al, Si, P and S were on average 6 to 7% larger than all-electron PySCF's, by up to 0.6 eV, and some metals' were off by as large a share or more. A small shift whose initial- and final-state parts nearly cancel can be off by a larger one. A member with unlike atoms of an element gives the sort that its note names. Unless the quantity names an element, that atom can be of another element from one member to the next, as the one that binds comes first. Outside metals each face has its own zero, its vacuum level, so a change of binding energy between faces includes that of their potentials, and spectra wouldn't show it as it stands. Members can differ in their site and coverage, and their own records have the known errors."], "members": [{"member": "bare Mo(110)", "note": "1s of C in C10H9ClHf, bonded to 2 C and Hf, and to 2 Mo of the surface; its sort is unchecked against measurements", "r²SCAN": 284.17, "RPBE": 284.2, "PBEsol": 284.36}, {"member": "bare Ru(0001)", "note": "1s of C in C10H10ClHf, bonded to H, 2 C and Hf, and to Ru of the surface; its own record has a doubt; its sort is unchecked against measurements", "r²SCAN": 284.6, "RPBE": 284.58, "PBEsol": 284.66}, {"member": "bare W(110)", "note": "1s of C in C10H9ClHf, bonded to 2 C and Hf, and to 2 W of the surface; its sort is unchecked against measurements", "r²SCAN": 284.23, "RPBE": 284.27, "PBEsol": 284.44}], "agreement": {"margin": 0.1, "all methods": {"on_each_member's_sign": {"agree": 3, "disagree": 0}, "on_each_pair's_order": {"agree": 2, "disagree": 0, "too_close_to_tell": 1}}, "RPBE against r²SCAN": {"on_each_member's_sign": {"agree": 3, "disagree": 0}, "on_each_pair's_order": {"agree": 2, "disagree": 0, "too_close_to_tell": 1}, "mean_difference": 0.0167, "mean_absolute_difference_as_percent_of_the_mean_size": 0.0, "mean_absolute_difference_in_changes_between_members_as_percent_of_their_mean_size": 14.0}, "PBEsol against r²SCAN": {"on_each_member's_sign": {"agree": 3, "disagree": 0}, "on_each_pair's_order": {"agree": 2, "disagree": 0, "too_close_to_tell": 1}, "mean_difference": 0.153, "mean_absolute_difference_as_percent_of_the_mean_size": 0.1, "mean_absolute_difference_in_changes_between_members_as_percent_of_their_mean_size": 34.9}}}, {"quantity": "shift from free HfCp2Cl2's C bonded to H, 2 C and Hf, in eV", "methods_and_checks": ["Plane-wave PAW DFT in VASP 6.6.1, as the difference of total energies with and without a core hole, corrected on a surface for the hole's periodic images. Each functional takes the same structure, which r²SCAN+rVV10 in our DFT code relaxed, mostly from a learned potential's proposal. Each element's binding energies are tied to one measured line, so the functionals' agreement on their size shows little, and it's their changes between members that test them. The runs have a frozen core, and on our test molecules r²SCAN's 2p shifts of Al, Si, P and S were on average 6 to 7% larger than all-electron PySCF's, by up to 0.6 eV, and some metals' were off by as large a share or more. A small shift whose initial- and final-state parts nearly cancel can be off by a larger one. A member with unlike atoms of an element gives the sort that its note names. Unless the quantity names an element, that atom can be of another element from one member to the next, as the one that binds comes first. Outside metals each face has its own zero, its vacuum level, so a change of binding energy between faces includes that of their potentials, and spectra wouldn't show it as it stands. Members can differ in their site and coverage, and their own records have the known errors."], "members": [{"member": "bare Mo(110)", "note": "1s of C in C10H9ClHf, bonded to 2 C and Hf, and to 2 Mo of the surface; counted from free HfCp2Cl2's C bonded to H, 2 C and Hf; its sort is unchecked against measurements", "r²SCAN": -1.74, "RPBE": -1.78, "PBEsol": -1.52}, {"member": "bare Ru(0001)", "note": "1s of C in C10H10ClHf, bonded to H, 2 C and Hf, and to Ru of the surface; counted from free HfCp2Cl2's C bonded to H, 2 C and Hf; its own record has a doubt; its sort is unchecked against measurements", "r²SCAN": -0.89, "RPBE": -0.98, "PBEsol": -0.78}, {"member": "bare W(110)", "note": "1s of C in C10H9ClHf, bonded to 2 C and Hf, and to 2 W of the surface; counted from free HfCp2Cl2's C bonded to H, 2 C and Hf; its sort is unchecked against measurements", "r²SCAN": -1.39, "RPBE": -1.47, "PBEsol": -1.26}], "agreement": {"margin": 0.1, "all methods": {"on_each_member's_sign": {"agree": 3, "disagree": 0}, "on_each_pair's_order": {"agree": 3, "disagree": 0}}, "RPBE against r²SCAN": {"on_each_member's_sign": {"agree": 3, "disagree": 0}, "on_each_pair's_order": {"agree": 3, "disagree": 0}, "mean_difference": -0.07, "mean_absolute_difference_as_percent_of_the_mean_size": 5.2, "mean_absolute_difference_in_changes_between_members_as_percent_of_their_mean_size": 5.9}, "PBEsol against r²SCAN": {"on_each_member's_sign": {"agree": 3, "disagree": 0}, "on_each_pair's_order": {"agree": 3, "disagree": 0}, "mean_difference": 0.153, "mean_absolute_difference_as_percent_of_the_mean_size": 11.4, "mean_absolute_difference_in_changes_between_members_as_percent_of_their_mean_size": 12.9}}}, {"quantity": "shift from the substrate's own line, of a surface atom that the species has changed, in eV", "methods_and_checks": ["Plane-wave PAW DFT in VASP 6.6.1, as the difference of total energies with and without a core hole, corrected on a surface for the hole's periodic images. Each functional takes the same structure, which r²SCAN+rVV10 in our DFT code relaxed, mostly from a learned potential's proposal. Each element's binding energies are tied to one measured line, so the functionals' agreement on their size shows little, and it's their changes between members that test them. The runs have a frozen core, and on our test molecules r²SCAN's 2p shifts of Al, Si, P and S were on average 6 to 7% larger than all-electron PySCF's, by up to 0.6 eV, and some metals' were off by as large a share or more. A small shift whose initial- and final-state parts nearly cancel can be off by a larger one. A member with unlike atoms of an element gives the sort that its note names. Unless the quantity names an element, that atom can be of another element from one member to the next, as the one that binds comes first. Outside metals each face has its own zero, its vacuum level, so a change of binding energy between faces includes that of their potentials, and spectra wouldn't show it as it stands. Members can differ in their site and coverage, and their own records have the known errors."], "members": [{"member": "bare Mo(110)", "note": "3d5/2 of surface Mo bonded to H and 10 Mo, and to C and Hf of the species; its sort is unchecked against measurements", "r²SCAN": -0.11, "RPBE": -0.12, "PBEsol": -0.12}, {"member": "bare Ru(0001)", "note": "3d5/2 of surface Ru bonded to H and 9 Ru, and to C of the species; its own record has a doubt; its sort is unchecked against measurements", "r²SCAN": -0.25, "RPBE": -0.24, "PBEsol": -0.21}, {"member": "bare W(110)", "note": "4f7/2 of surface W bonded to H and 10 W, and to C and Hf of the species; its sort is unchecked against measurements", "r²SCAN": -0.12, "RPBE": -0.11, "PBEsol": -0.11}], "agreement": {"margin": 0.1, "all methods": {"on_each_member's_sign": {"agree": 3, "disagree": 0}, "on_each_pair's_order": {"agree": 0, "disagree": 0, "too_close_to_tell": 3}}, "RPBE against r²SCAN": {"on_each_member's_sign": {"agree": 3, "disagree": 0}, "on_each_pair's_order": {"agree": 2, "disagree": 0, "too_close_to_tell": 1}, "mean_difference": 0.00333, "mean_absolute_difference_as_percent_of_the_mean_size": 6.2, "mean_absolute_difference_in_changes_between_members_as_percent_of_their_mean_size": null}, "PBEsol against r²SCAN": {"on_each_member's_sign": {"agree": 3, "disagree": 0}, "on_each_pair's_order": {"agree": 0, "disagree": 0, "too_close_to_tell": 3}, "mean_difference": 0.0133, "mean_absolute_difference_as_percent_of_the_mean_size": 12.5, "mean_absolute_difference_in_changes_between_members_as_percent_of_their_mean_size": null}}}]}